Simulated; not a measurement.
{"formula": "Sr2MgBiP", "space_group": "Cmc2_1", "property": "orbital make-up of the electronic states", "method": {"name": "r²SCAN+rVV10, with Löwdin's projections of the states", "program": "our DFT code", "known_error": "In our tests on 61 crystals, our DFT code and VASP agreed within 0.05 eV on a centre and 1 point on a share nine times in ten, but another choice of orbitals often changes a share by 10 to 60% of itself, and typically moves a centre by 0.1 eV, or by 0.3 for an early metal's d and 0.7 for a metal's p."}, "notes": ["Our DFT code projects the states on free atoms' orbitals, made orthogonal by Löwdin's method, and our own script averages over energy, so counts and shares are approximate.", "A shell's centre is the mean energy of the middle 80% of its filled states, over all its element's atoms, and its marks are the means around their 10% and 90% points. Its count includes its share of the bonds, so a formally empty shell has one too.", "Energies are from the valence-band top, and states are counted down to −17 eV. A shell may have gaps between its marks, so its centre is a mean and needn't be a level. Weight in a distant band can pull a mark far out, and the centre too.", "The shares of the highest filled and the lowest empty state are means over any states that are degenerate with them. Those within 0.3 eV can differ, since a flatter band nearby can outweigh that state.", "The rest of the states lies in shells that aren't named, such as most elements' outer s, or in no orbital, as between the atoms. Most metals' empty p shells aren't projected on, so their neighbours' counts and shares take in part of that weight.", "The empty d shell of Sr is projected on for the shares, and not for the counts.", "The d shell of Sr is wide enough to take in part of the neighbours' states, so its weight in the filled states can be too high.", "These states are calculated without spin–orbit coupling, which would split Bi 6p.", "The remaining notes are on the crystal's structure and ground state.", "Without spin–orbit coupling, the gap in r²SCAN+rVV10 of a compound of Pb, Bi or Po can be far wider than the real one, as it is in PbTe and Bi₂Te₃.", "With spin–orbit coupling a gap in r²SCAN+rVV10 is usually too narrow, so it needn't be nearer the real one than the gap without."], "structure": {"cell": {"a": 4.61, "b": 17.966, "c": 7.291}, "sites": [["Sr", "4a", 0, 0.0229, 0], ["Sr", "4a", 0, 0.1892, 0.281], ["Mg", "4a", 0, 0.4083, 0.1446], ["Bi", "4a", 0, 0.1749, 0.7556], ["P", "4a", 0, 0.4453, 0.7905]], "relaxed_in": "r²SCAN+rVV10", "starting_structure": "a calculated one from the Open Quantum Materials Database"}, "values": {"filled_shells": {"Bi 6s": {"electrons_per_atom": 1.8, "centre_eV": -10.14, "lower_mark_eV": -10.3, "upper_mark_eV": -9.2}, "Bi 6p": {"electrons_per_atom": 4.9, "centre_eV": -1.47, "lower_mark_eV": -2.9, "upper_mark_eV": -0.7}, "P 3p": {"electrons_per_atom": 4.9, "centre_eV": -1.74, "lower_mark_eV": -3.2, "upper_mark_eV": -0.9}}, "shares_within_0.3_eV_of_the_valence_band_top_percent": {"Bi 6p": 57, "P 3p": 30, "Sr 4d": 11, "the rest": 3}, "shares_within_0.3_eV_of_the_conduction_band_bottom_percent": {"Sr 4d": 84, "P 3p": 2, "Bi 6p": 1, "the rest": 12}, "shares_of_the_highest_filled_state_percent": {"Bi 6p": 69, "P 3p": 23, "Sr 4d": 6, "the rest": 2}, "shares_of_the_lowest_empty_state_percent": {"Sr 4d": 86, "P 3p": 1, "the rest": 12}}, "ground_state": {"method": "r²SCAN+rVV10", "program": "our DFT code", "energy_above_hull_meV_per_atom": 68, "magnetic_order": "none"}, "run_times": {"this_property": ["Our DFT code, r²SCAN+rVV10 single point with density of states, 2 runs (10 atoms, 144 k-points, 1,352-point k-mesh for the density of states): 69 to 74 s each on 16 vCPUs (AMD EPYC).", "Of these, the runs added for the analysis of the shells (methods run: r²SCAN+rVV10) used 20 vCPU-minutes.", "Of these, the runs added for the analysis of the band edges (methods run: r²SCAN+rVV10) used 18 vCPU-minutes.", "A calculation may also rest on runs that weren't added for it."]}}